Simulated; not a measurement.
{"formula": "SiC", "space_group": "R3m", "property": "refractive index and optical absorption", "method": {"name": "r²SCAN by independent particles, moved to HSE06's gap, without excitons, local fields, phonons or spin–orbit coupling", "program": "our DFT code", "known_error": "In our tests on 54 crystals with direct gaps over 1.2 eV, it missed the refractive index measured below the gap by 3% on average, while Abbe numbers were about a quarter too high, and absorption near the edge was often only half the measured."}, "notes": ["The onsets share the error of HSE06's gap. In our tests on 150 semiconductors to which it gave 1 to 4 eV, HSE06 missed the measured gap by 0.3 eV on average, and was up to about 1 eV too narrow in ionic ones.", "Coordinates of k are in the reciprocal axes of the conventional cell.", "The remaining notes are on the crystal's structure and ground state.", "The gap in r²SCAN is typically 20 to 30% too narrow, by our tests."], "caution": "Some of these results are doubtful; see the notes after them.", "structure": {"cell": {"a": 3.078, "c": 37.774}, "sites": [["Si", "3a", 0, 0, 0], ["Si", "3a", 0, 0, 0.1334], ["Si", "3a", 0, 0, 0.2668], ["Si", "3a", 0, 0, 0.5334], ["Si", "3a", 0, 0, 0.7334], ["C", "3a", 0, 0, 0.05], ["C", "3a", 0, 0, 0.1834], ["C", "3a", 0, 0, 0.3167], ["C", "3a", 0, 0, 0.5835], ["C", "3a", 0, 0, 0.7835]], "relaxed_in": "r²SCAN", "starting_structure": "a calculated one from the Materials Project"}, "values": {"refractive_index_at_long_wavelengths": 2.5, "electronic_permittivity": 6.24, "refractive_index_at_589_nm": 2.57, "refractive_index_at_589_nm_by_polarisation": {"across c": 2.55, "along c": 2.6}, "birefringence_at_long_wavelengths": 0.037, "birefringence_at_589_nm": 0.045, "abbe_number": 31, "onset_of_direct_absorption_at_1_per_μm_eV": 4.76, "onset_above_band_gap_eV": 1.91, "onset_of_direct_absorption_at_10_per_μm_eV": 5.27, "direct_absorption_at_589_nm_per_μm": 0, "efficiency_of_an_ideal_solar_cell_0.5_μm_thick_by_direct_absorption_percent": 0.0}, "measured": ["Measured: electronic permittivity 6.52 (15R, in the basal plane, 300 K).", "Measured: refractive index 2.65 (15R, in the basal plane).", "Measured: refractive index 2.7609 (15R, at 467 nm, along c, prism minimum deflection).", "Measured: refractive index 2.69 (15R, at 589.5 nm, along c, 300 K).", "Measured: refractive index 2.6879 (15R, at 616 nm, along c, prism minimum deflection).", "Measured on SiC (15-layer polytype, R3m): size of the birefringence 0.0474 (doped, at 584 nm, interference fringes in a prism)."], "ground_state": {"method": "r²SCAN", "program": "our DFT code", "energy_above_hull_meV_per_atom": 0, "magnetic_order": "none"}, "notes_on_the_results": {"notes": ["Every transition is moved up by 0.59 eV, which makes the least direct gap 4.27 eV, as in HSE06. The band gap in HSE06 is 2.85 eV, and without phonons nothing is absorbed between the two.", "The transition across r²SCAN's least direct gap, at a point near k = (0, 0.49, 0.44), is weak: its Kane energy 2|p|²/m is 0.05 eV, as a mean over polarisations (0.08 across c and 0.00 along c). The first transition at that point whose mean Kane energy is 1 eV or more lies 0.97 eV higher.", "Direct absorption that is under 1 per μm, but can still matter in a thick piece, begins at the least direct gap of 4.27 eV.", "The polarisations' onsets lie close together: their spread, from where one reaches 1 per μm to where all do, is 0.01 eV.", "Up to 11 eV, the mean ε₂, smoothed, has a peak of 16 at 8.1 eV.", "Sunlight (AM1.5G) offers 2.7 mA/cm² above the band gap of 2.85 eV, of which a film 500 nm thick on a mirror, with no reflection at its front, absorbs 0.0. With only the radiative loss of a perfect absorber with that gap, a film's efficiency would be 0.0%. That counts only direct absorption. With so indirect a gap a real film also absorbs with a phonon's help, as silicon does, and could be far more efficient.", "The remaining notes are on the crystal's structure and ground state.", "Another structure of this formula is level with the crystal within the error of its estimate. The estimate rests on a stored DFT result in VASP's r²SCAN, shifted by a fit to the scale of our DFT code's r²SCAN. Only the shift depends on a structure that a learned potential relaxed."]}, "run_times": {"this_property": ["Our DFT code, HSE06 single point with band energies (10 atoms, 121 k-points, bands at 2 k-points): 2.1 min on 16 vCPUs (AMD EPYC).", "Our DFT code, r²SCAN single point with independent-particle optics, 2 runs (10 atoms, 196 k-points): 5 s (1 k-point for the optics, 17 empty bands) and 24 s (26 empty bands) on 4 vCPUs (AMD EPYC).", "Together these used 36 vCPU-minutes."]}}